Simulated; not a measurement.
{"formula": "SrTcF6", "space_group": "R-3m", "property": "orbital make-up of the electronic states", "method": {"name": "r²SCAN, with Löwdin's projections of the states", "program": "our DFT code", "known_error": "In our tests on 61 crystals, our DFT code and VASP agreed within 0.05 eV on a centre and 1 point on a share nine times in ten, but another choice of orbitals often changes a share by 10 to 60% of itself, and typically moves a centre by 0.1 eV, or by 0.3 for an early metal's d and 0.7 for a metal's p."}, "notes": ["Our DFT code projects the states on free atoms' orbitals, made orthogonal by Löwdin's method, and our own script averages over energy, so counts and shares are approximate.", "A shell's centre is the mean energy of the middle 80% of its filled states, over all its element's atoms, and its marks are the means around their 10% and 90% points. Its count includes its share of the bonds, so a formally empty shell has one too.", "What a shell has below the lowest energy that is counted, as in the 2s bands of N, O and F, is left out, so its count can be short.", "Energies are from the valence-band top, and states are counted down to −12 eV. A shell may have gaps between its marks, so its centre is a mean and needn't be a level. Weight in a distant band can pull a mark far out, and the centre too.", "The shares of the highest filled and the lowest empty state are means over any states that are degenerate with them. Those within 0.3 eV can differ, since a flatter band nearby can outweigh that state.", "The rest of the states lies in shells that aren't named, such as most elements' outer s, or in no orbital, as between the atoms. Most metals' empty p shells aren't projected on, so their neighbours' counts and shares take in part of that weight.", "The empty d shell of Sr is projected on for the shares, and not for the counts.", "The d shell of Sr is wide enough to take in part of the neighbours' states, so its weight in the filled states can be too high.", "The remaining notes are on the crystal's structure and ground state.", "r²SCAN can choose the wrong magnetic order, or give one to a crystal that really has none."], "caution": "The crystal's structure or ground state is in some doubt; see the notes after the results.", "structure": {"cell": {"a": 7.225, "c": 7.112}, "sites": [["Sr", "3a", 0, 0, 0], ["Tc", "3b", 0, 0, 0.5], ["F", "18h", 0.1208, 0.8792, 0.6703]], "relaxed_in": "r²SCAN", "starting_structure": "a calculated one from the Alexandria database"}, "values": {"filled_shells": {"Tc 4d": {"electrons_per_atom": 4.5, "centre_eV": -3.32, "lower_mark_eV": -6.4, "upper_mark_eV": -0.1}, "F 2p": {"electrons_per_atom": 5.6, "centre_eV": -4.15, "lower_mark_eV": -6.0, "upper_mark_eV": -2.8}}, "shares_within_0.3_eV_of_the_valence_band_top_percent": {"Tc 4d": 65, "F 2p": 33, "Sr 4d": 1, "the rest": 1}, "shares_within_0.3_eV_of_the_conduction_band_bottom_percent": {"Tc 4d": 82, "F 2p": 16, "Sr 4d": 1, "the rest": 1}, "shares_of_the_highest_filled_state_percent": {"Tc 4d": 61, "F 2p": 38, "Sr 4d": 1}, "shares_of_the_lowest_empty_state_percent": {"Tc 4d": 84, "F 2p": 12, "Sr 4d": 2, "the rest": 1}, "other_spins_edge_below_the_valence_band_top_eV": 2.2, "other_spins_edge_above_the_conduction_band_bottom_eV": 1.43, "top_and_bottom_have_opposite_spins": true}, "ground_state": {"method": "r²SCAN", "program": "our DFT code", "energy_above_hull_meV_per_atom": 7, "magnetic_order": "ferromagnetic", "kind_of_order_is_decided_in_this_method": false}, "notes_on_the_results": {"notes": ["The remaining notes are on the crystal's structure and ground state.", "The crystal's relaxation began in space group C2/m with 8 atoms in the primitive cell, and ended within 0.03 Å of the higher symmetry of space group R-3m.", "The crystal lies 7 meV per atom above another structure of this formula, one built by analogy with a form of BaIrF₆, in space group R-3.", "The magnetic order is undecided, since the lowest states are too close to rank with confidence.", "The gap depends on the order: in r²SCAN and on the same k-points, another state, with opposed spins and no net moment, has a gap that is 0.20 eV wider.", "Without a U, the gap in r²SCAN of a compound with moments on an open d shell can be several times too narrow."]}, "run_times": {"this_property": ["Our DFT code, r²SCAN single point with density of states, 2 runs (8 atoms, 6×6×6 k-mesh, 12×12×12 k-mesh for the density of states, spin-polarised): 22 to 36 s each on 16 vCPUs.", "Of these, the runs added for the analysis of the shells (methods run: r²SCAN) used 5.9 vCPU-minutes.", "Of these, the runs added for the analysis of the band edges (methods run: r²SCAN) used 9.6 vCPU-minutes.", "A calculation may also rest on runs that weren't added for it."]}}